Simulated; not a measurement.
{"formula": "Al2SiO5", "space_group": "Pnnm", "property": "point defect", "of": {"defect": "B on Si's site"}, "method": {"name": "HSE06 supercell at one k-point, with the atoms held where r²SCAN left them after a search in PBEsol, and corrected for its size", "program": "VASP 6.6.1, with our DFT code for the band gap and the permittivities, and pydefect 0.10.1 for the correction", "known_error": "Only two deep acceptors' levels were checked, which were 0.06 and 0.13 eV deeper than measured; it binds localised holes less deeply than our study in r²SCAN, by up to 2 eV in the widest gaps."}, "notes": ["Charges from +1 to −1 were calculated, in a supercell of 64 atoms whose images lie 9.6 Å apart. There, at one mean-value k-point, away from Γ, VASP relaxed nine defect structures with PBEsol, and then, with r²SCAN, the best at each charge that the defect held. A relaxation stops, often at its first step in the second functional, once it is predicted to gain under 4 meV more in the first or 8 meV in the second, and that gain is counted. One that runs out of steps may have up to 50 meV left. The size correction (after Kumagai and Oba) uses a static permittivity of 5.4 to 8.6 by axis.", "This B has no valence electron left to give once the defect's charge is −1, so at +1 the further holes are on the host's atoms. Only the nearest neighbours are listed, so longer bonds may be left out.", "The remaining notes are on the crystal's structure and ground state.", "The gap in r²SCAN is typically 20 to 30% too narrow, by our tests."], "caution": "Some of these results are doubtful; see the notes after them.", "structure": {"cell": {"a": 7.791, "b": 7.897, "c": 5.558}, "sites": [["Al", "4e", 0, 0, 0.2418], ["Al", "4g", 0.1297, 0.3612, 0], ["Si", "4g", 0.2462, 0.7484, 0], ["O", "4g", 0.0773, 0.1371, 0], ["O", "4g", 0.1029, 0.5999, 0], ["O", "4g", 0.4247, 0.6376, 0], ["O", "8h", 0.2298, 0.8666, 0.2396]], "relaxed_in": "r²SCAN", "starting_structure": "a measured one from the Crystallography Open Database"}, "values": {"host_band_gap_eV": 6.83, "stable_charges": [1, 0, -1], "transition_levels": [{"charges": "+1/0", "above_valence_band_eV": 1.02, "below_conduction_band_eV": 5.8}, {"charges": "0/-1", "above_valence_band_eV": 1.24, "below_conduction_band_eV": 5.59}]}, "ground_state": {"method": "r²SCAN", "program": "our DFT code", "energy_above_hull_meV_per_atom": 0, "magnetic_order": "none"}, "notes_on_the_results": {"notes": ["VASP then ran HSE06 on three of the defect's structures and on the perfect cell, with the atoms held. Those are the states that were stable in r²SCAN or might become so, and the hybrid hasn't tested any other charge. The valence-band top is the perfect cell's highest level, moved by r²SCAN's step from its k-point to the true top, and the gap of 6.8 eV is HSE06's by our DFT code.", "As the Fermi level rises through the gap, the defect's charge goes from +1 to 0, then −1. (+1/0) lies 1.02 eV above the valence-band top and 5.80 eV below the conduction-band bottom. (0/−1) lies 1.24 eV above the valence-band top and 5.59 eV below the conduction-band bottom.", "Counting from the valence-band top, the study from r²SCAN's energies, in the same gap, has (+1/0) unsettled at 0.01 eV; (0/−1) at 2.24 eV. That study's energy at a charge of 0 isn't plain r²SCAN's, whose self-interaction tends to spread a carrier. The trapped hole's energy is taken from its orbital, as calculated in the same structure without that carrier.", "At a charge of −1, it has 4 O at 1.47 to 1.53 Å, where Si had 4 O at 1.63 Å. At a charge of 0, with one unpaired electron and 76% of the atoms' spin on one O, it has 4 O at 1.44 to 1.60 Å, where Si had 4 O at 1.63 Å. At a charge of +1, it has 4 O at 1.46 to 1.66 Å, where Si had 4 O at 1.63 Å, and lies 0.3 Å off the site, and one O atom has moved 0.8 Å off its site, and two O have formed a bond of 1.52 Å.", "At a charge of +1, HSE06 leaves a force of 0.9 eV/Å, net of any in the perfect cell, on an atom, so that state might gain up to some tenths of an eV by relaxing. With self-interaction taken out, the study in r²SCAN traps a hole 2.24 eV from the valence-band top, at a charge of 0. Methods can differ by half an eV or more on such a carrier, even on one structure.", "The charge 0 is stable by only 0.11 eV, which is within this method's error, so it may not be stable at all. In the study in r²SCAN, the last hole at a charge of +1 is bound hardly more deeply, if at all, than one that traps itself in the perfect crystal, which gains 1.17 eV with its self-interaction avoided. So it may belong or pass to the host, and that charge may not be stable. HSE06 often makes so wide a gap too narrow, by a few tenths of an eV or, in the widest, by over 2 eV, so levels may lie further from one edge or both than is given, and one just inside the true gap may be missed.", "Another form of this crystal is 2 meV per atom lower, so this one may be unstable to a distortion that this supercell can't hold."]}, "run_times": {"this_property": ["Our DFT code, r²SCAN single point (32 atoms, 24 k-points): 11 s on 4 vCPUs (AMD EPYC).", "Our DFT code, HSE06 single point (32 atoms, 16 k-points): 43 s on 16 vCPUs (AMD EPYC).", "Our DFT code, r²SCAN single point with band energies (32 atoms, 54 k-points, bands at 4 k-points): 16 s on 4 vCPUs (AMD EPYC).", "Our DFT code, r²SCAN DFPT Γ-point phonons, permittivity and Born charges with their ground state (32 atoms, 24 k-points, further k-points of its own for the field's response): 50 s on 16 vCPUs (AMD EPYC).", "pydefect, finite-size charge corrections, 16 runs: 2 to 4 s each on 4 vCPUs (AMD EPYC), summing to 44 s.", "Its runs, timed or not, include those on the perfect crystal, and the semilocal search for the defect's structures."]}}